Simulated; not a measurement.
{"formula": "MnIr5", "space_group": "Cmmm", "property": "magnetic ground state among collinear orders", "method": {"name": "r²SCAN", "program": "dft", "known_error": "On metals of V to Ni other than oxides and halides in our tests, it told rightly whether a magnet has a net moment or is an antiferromagnet in 82 of 96, made strong magnets' net moments 14% too large on average, and gave moments to 13 of 22 that have no magnetic order. Its competing phases and elements may have used any of our builds. Put on one zero, their energies agreed within 0.13 meV per atom in nine of ten, but about one magnetic run in fifty ended in another state."}, "notes": ["The moments are spins alone, and a site's is that within a sphere whose radius is about 0.4 of its atom's shortest bond.", "A label such as Ir1 counts that element's sites, in the structure's order.", "The values with spin–orbit coupling rest on a further run, with no atom moved and the spins started along c. All the others leave it out.", "The polarisation is averaged over about 0.1 eV.", "Moments that are too large can reverse the polarisation's sign, as they do in iron.", "In our tests r²SCAN made most magnetic metals' net moments too large, a few by over half. A weak moment can be several times too large, and even a large one may not be real."], "caution": "Some of these results are doubtful; see the notes after them.", "values": {"magnetic_order": "ferromagnetic", "kind_of_order_is_decided_in_this_method": true, "net_moment_μB_per_formula_unit": 2.1, "magnetisation_T": 0.29, "site_moments_μB": {"Mn": 3.4, "Ir1": -0.12, "Ir2": -0.32, "Ir3": -0.24}, "spin_polarisation_at_fermi_level_percent": 20, "with_spin_orbit": {"sizes_of_spin_moments_μB": {"Mn": 3.4, "Ir": {"from": 0.12, "to": 0.28}}, "net_spin_moment_μB_per_formula_unit": 2.29}, "without_it_on_the_same_k_points": {"sizes_of_spin_moments_μB": {"Mn": 3.4, "Ir": {"from": 0.12, "to": 0.32}}, "net_spin_moment_μB_per_formula_unit": 2.14}, "list_of_orders": [{"order": "parallel spins", "energy_meV_per_magnetic_atom": 0}, {"order": "spins opposed in 1/4 of the Mn–Mn pairs at 3.82 Å and none at 6.06 Å", "energy_meV_per_magnetic_atom": 43}, {"order": "spins opposed in half of the Mn–Mn pairs at 3.82 Å and none at 6.06 Å", "energy_meV_per_magnetic_atom": 70}, {"order": "spins opposed in none of the Mn–Mn pairs at 3.82 Å and all at 6.06 Å", "energy_meV_per_magnetic_atom": 91}, {"order": "spins opposed in all of the Mn–Mn pairs at 3.82 Å and half at 6.06 Å", "energy_meV_per_magnetic_atom": 101}]}, "structure": {"cell": {"a": 3.827, "b": 11.499, "c": 3.825}, "sites": [["Mn", "2a", 0, 0, 0], ["Ir", "2c", 0.5, 0, 0.5], ["Ir", "4i", 0, 0.3333, 0], ["Ir", "4j", 0, 0.1667, 0.5]], "relaxed_in": "r²SCAN", "starting_structure": "a calculated one from the Alexandria database"}, "ground_state": {"method": "r²SCAN", "program": "dft", "energy_above_hull_meV_per_atom": 22}, "notes_on_the_results": {"notes": ["By their coarse meshes of k-points, the list's energies can be several meV off.", "The opposed moments on Ir are too small to count in the order's name, and over 0.5 μB they would make it ferrimagnetic.", "This is the lowest state found from eight collinear starts. The list's distances and energies, per Mn, are from rougher runs with fewer k-points, on the structure relaxed from parallel spins. With the two compared states relaxed and with the full k-points, the best other state of short period (spins opposed in half of the pairs at 3.82 Å and none at 6.06 Å) lies 76 meV per Mn higher. An order that turns over less often, as with two layers up and two down, or unevenly, as with one spin in four, lies closer to parallel spins, at +46 meV per Mn with the full k-points, but isn't counted as the best other state. The list leaves out further states, from +122 up."]}}